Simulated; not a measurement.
{"formula": "Ba3OsO7", "space_group": "P4/mbm", "property": "magnetic ground state among collinear orders", "method": {"name": "r²SCAN", "program": "dft", "known_error": "On insulators without a U in our tests, it told rightly whether a magnet has a net moment or is an antiferromagnet in 124 of 135, missed measured ordered moments by 0.4 μB on average, and gave an order to 9 of 22 that really have none. Its competing phases and elements may have used any of our builds. Put on one zero, their energies agreed within 0.13 meV per atom in nine of ten, but about one magnetic run in fifty ended in another state."}, "notes": ["The values leave out spin–orbit coupling."], "caution": "Some of these results are doubtful; see the notes after them.", "structure": {"cell": {"a": 7.83, "c": 5.696}, "sites": [["Ba", "2a", 0, 0, 0], ["Ba", "4h", 0.1849, 0.6849, 0.5], ["Os", "2d", 0, 0.5, 0], ["O", "2b", 0, 0, 0.5], ["O", "4g", 0.1669, 0.6669, 0], ["O", "8k", 0.3836, 0.8836, 0.2319]], "relaxed_in": "r²SCAN", "starting_structure": "a calculated one from the Alexandria database"}, "values": {"magnetic_order": "none", "kind_of_order_is_decided_in_this_method": true, "net_moment_μB_per_formula_unit": 0.0}, "ground_state": {"method": "r²SCAN", "program": "dft", "energy_above_hull_meV_per_atom": 33}, "notes_on_the_results": {"notes": ["No moments survive from a start with parallel spins.", "In r²SCAN, a gap as narrow as this crystal's is often half the real one, or less."]}}